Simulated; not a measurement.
{"fragment": "CHC(O)CHC(CH)O", "formula": "C5H3O2", "face": "Ir(100)", "about": "Part of a network of reactions for the thermal atomic layer deposition of Ir on itself. The slab was cut from the crystal at rev-vdW-DF2's lattice (a = 3.859 Å), and is 7.7 Å thick, with its lowest 60% of atoms held. In rev-vdW-DF2 its surface energy is 22% above that of the lowest face that was tried, (111). In rev-vdW-DF2's tests of this slab with Cl, CO and an adatom, a finer k-mesh than the energies' moved an energy of adsorption by up to 0.009 eV (0.5%), a wider cell (where the site was the same) by 0.02 eV (0.9%), and more held layers by 0.06 eV (3.3%), where the percentages are of those energies' mean size. This face is as it was cut. A real clean Ir(100) takes on a denser, nearly hexagonal top layer, which many adsorbates undo, and which wasn't calculated.", "method": "Plane-wave PAW DFT. rev-vdW-DF2 made the structures and vibrations, from starts that learned potentials proposed, and r²SCAN+rVV10, optB88-vdW and RPBE are single points on those structures. optB88-vdW is close kin to rev-vdW-DF2, so their agreement shows little, and RPBE has no dispersion, so it binds large fragments too weakly. A star marks what is adsorbed. Each fragment is alone in its cell on a clean face, where a film that grows is crowded and rough. Energies are electronic, with no zero-point energy unless they say so. The slab is Ir80, with its lowest 48 atoms held, in a cell of 1.19 nm² by 25 Å, with a dipole correction. Its k-mesh is 2×2 shifted for structures and 3×3 shifted for energies, which are extrapolated from a Gaussian smearing of 0.2 eV. Each energy had a search for lower electronic states. rev-vdW-DF2's also tested for a magnet, and the other methods have spin only where it found one. Free molecules and solids were relaxed in rev-vdW-DF2 too, in cells and meshes of their own, and each method has one cutoff for them and the slab. Atoms count as bonded within 1.22 times the sum of their covalent radii plus 0.1 Å, and hollows of different stacking aren't told apart. Wavenumbers are with the slab held still, so by the reduced mass the stretch of a bond to one of its atoms is too low, by up to about half where that atom is much the lighter.", "search": "The learned potential PET-MAD relaxed 112 starts, which were made by docking it at random sites. It then tried 96 changes to the lowest. Another learned potential relaxed 144 more starts. DFT relaxed 2 of the proposed structures.", "known_errors": ["Against 9 binding energies of H, O and small molecules on Ru, Rh and Ir, derived from measurements, the mean absolute error was 0.33 eV (29% of the mean size) in rev-vdW-DF2, 0.49 (43%) in r²SCAN+rVV10, 0.33 (29%) in optB88-vdW and 0.29 (25%) in RPBE. In rev-vdW-DF2, all of them were too strong. RPBE's error is mostly that of NH₃ and two alkanes, which it binds too weakly or not at all. In rev-vdW-DF2, 7 differences between them of over 0.2 eV (0.61 on average) were 25% off, and 100% had the right sign. So rev-vdW-DF2 missed our pass mark (0.2 eV and 25%, with differences under 50% off and 85% right in sign). Trends between faces are barely tested. No measured case had a halogen, a precursor or a large ligand, or was on Mo or a compound.", "A random 75 early fragments were searched again, about three times as hard and from another seed. In rev-vdW-DF2 that found a state over 0.1 eV lower (3% of a mean formation energy) in 6 of them, by at most 0.8 eV. The larger ones among them had had about 50 to 65 starts on PET-MAD, where later ones have 112."], "first_starts_that_became_something_else_on_PET-MAD": {"CHC(O)CHC(C)O* + H*": 14, "cyclo[C(O)CHC(O)CHCH]*": 5, "cyclo[C(CHC(CH)(O))CHO]*": 4, "CHC(O)CHCHCO*": 3, "others": 17}, "formation_energy_eV": {"reaction": "5 CH4(g) + 2 H2O(g) → CHC(O)CHC(CH)O* + 10.5 H2(g)", "rev-vdW-DF2": 4.91, "r²SCAN+rVV10": 5.37, "optB88-vdW": 4.97, "RPBE": 7.38, "range": "2.47 eV, 44% of their mean size (0.46 eV without RPBE)", "signs": "agree"}, "in_rev-vdW-DF2": {"bonded": "C to 2 Ir (×2); C to 1 Ir (×3); O to 1 Ir (×2)", "bonds_to_the_slab_Å": {"C1–Ir(s)": [2.06, 2.07], "C3–Ir(s)": [2.46], "O4–Ir(s)": [2.08], "C5–Ir(s)": [2.14], "C7–Ir(s)": [2.46], "C8–Ir(s)": [2.06, 2.07], "O10–Ir(s)": [2.08]}, "own_bonds_Å": {"C1–C3": 1.5, "C3–O4": 1.32, "C3–C5": 1.46, "C5–C7": 1.46, "C7–C8": 1.5, "C7–O10": 1.32}, "bader_charge_e": -1.04, "bader_charges_e": {"C1": -0.24, "C3": 0.65, "O4": -1.0, "C5": -0.11, "C7": 0.65, "C8": -0.24, "O10": -1.0}, "work_function_eV": {"clean": 5.81, "with_it": 5.39}, "d_band_centre_of_the_bonded_atoms_when_clean_eV": -2.02, "largest_move_of_a_slab_atom_Å": 0.19, "wavenumbers_cm-1": "152 175 244 331 335 342 424 435 464 501 518 593 622 629 645 760 780 814 859 860 1084 1088 1142 1200 1202 1246 1308 2960 2961 3073", "poses_and_their_eV_above_it_on_the_structures_mesh": [["C to 2 Ir (×2); C to 1 Ir (×3); O to 1 Ir (×2)", 0.0], ["C to 2 Ir (×2); C to 1 Ir (×2); O to 1 Ir", 0.31]], "structure_Å": "C1 0.00 0.00 1.60; H2 0.07 -0.65 2.49; C3 -0.13 1.45 1.94; O4 0.96 2.16 2.13; C5 -1.43 2.10 2.18; H6 -1.43 3.05 2.71; C7 -2.72 1.45 1.94; C8 -2.86 0.00 1.60; H9 -2.93 -0.65 2.49; O10 -3.82 2.16 2.13; Ir(s) 1.28 -0.44 0.05; Ir(s) -1.43 -0.48 0.18; Ir(s) -1.43 2.36 0.05; Ir(s) 1.35 2.36 0.10; Ir(s) -4.14 -0.44 0.05; Ir(s) -4.21 2.36 0.10"}, "run_times": ["a search for a fragment's poses with the learned potential PET-MAD (90 atoms): 698 s on 16 vCPUs (AMD EPYC).", "relaxations with a learned potential, and not DFT (90 atoms): 11 s on one shared H100.", "rev-vdW-DF2 relaxation of a slab, 3 runs (80 to 90 atoms): 58 to 196 s each on 16 vCPUs (AMD EPYC, Intel Xeon).", "rev-vdW-DF2 single point on a slab, with a search for lower electronic states, 3 runs (80 to 90 atoms): 29 to 1,341 s each on 16 vCPUs (AMD EPYC, Intel Xeon).", "r²SCAN+rVV10 single point on a slab, with a search for lower electronic states, 2 runs (80 to 90 atoms): 193 to 528 s each on 16 vCPUs (AMD EPYC, Intel Xeon).", "optB88-vdW single point on a slab, with a search for lower electronic states, 2 runs (80 to 90 atoms): 49 to 71 s each on 16 vCPUs (AMD EPYC).", "RPBE single point on a slab, with a search for lower electronic states, 2 runs (80 to 90 atoms): 56 to 145 s each on 16 vCPUs (AMD EPYC, Intel Xeon).", "rev-vdW-DF2 force constants of an adsorbate by finite differences in the DFT code, 2 runs (90 atoms): 855 to 906 s each on 16 vCPUs (AMD EPYC, Intel Xeon)."]}